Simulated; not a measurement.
{"formula": "CaLaNS", "space_group": "R3m", "property": "band gap", "method": {"name": "HSE06, without phonons or spin–orbit coupling, but for the values that name the coupling", "program": "dft", "known_error": "In our tests on 150 semiconductors to which it gave 1 to 4 eV, HSE06 missed the measured gap by 0.3 eV on average, and was up to about 1 eV too narrow in ionic ones."}, "notes": ["In our tests on 16 gaps under 4 eV, HSE06 with the coupling was 0.2 eV narrower than measured on average, and it can be 1 eV narrower in an ionic crystal.", "Coordinates of k are in the reciprocal axes of the conventional cell."], "values": {"band_gap_eV": 2.89, "gap_type": "indirect", "valence_top_at": "Γ", "conduction_bottom_at": "zone-boundary point k = (0, 0.5, 1)", "least_direct_gap_eV": 2.96, "least_direct_gap_at": "zone-boundary point k = (0, 0.5, 1)", "band_gap_with_spin_orbit_eV": 2.84}, "structure": {"cell": {"a": 3.855, "c": 19.351}, "sites": [["Ca", "3a", 0, 0, 0], ["La", "3a", 0, 0, 0.4754], ["N", "3a", 0, 0, 0.7494], ["S", "3a", 0, 0, 0.2471]], "relaxed_in": "r²SCAN", "starting_structure": "a calculated one from the Alexandria database"}, "ground_state": {"method": "r²SCAN", "program": "dft", "energy_above_hull_meV_per_atom": 65, "band_gap_eV": 2.25, "magnetic_order": "none"}, "notes_on_the_results": {"notes": ["The gap with spin–orbit coupling is HSE06's, less the 0.05 eV that the coupling takes from the gap in r²SCAN on this structure."]}, "run_times": {"this_property": ["HSE06 single point with band energies (4 atoms, 108 k-points, bands at 2 k-points): 10 s on 16 vCPUs (AMD EPYC).", "r²SCAN+SOC single point with band energies (4 atoms, 108 k-points, with a search for the band edges over many further k-points): 22 s on 4 vCPUs (AMD EPYC).", "Together these used 4.1 vCPU-minutes.", "Of these, the runs added for a study of the band edges with spin–orbit coupling (methods run: r²SCAN+SOC) used 88 vCPU-seconds.", "A calculation may also rest on runs that weren't added for it."]}}